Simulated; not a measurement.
{"formula": "Sr2Zn4AlGe3", "space_group": "P-4m2", "property": "relaxed structure and formation energy", "method": {"name": "r²SCAN", "program": "dft", "known_error": "On alloys and other crystals with few anions or none in our tests, it missed measured formation enthalpies by 0.05 eV per atom and volumes by 1.5% on average. Its competing phases and elements may have used any of our builds. Put on one zero, their energies agreed within 0.13 meV per atom in nine of ten, but about one magnetic run in fifty ended in another state."}, "notes": ["A learned potential took the relaxation's first steps, and DFT finished it. No distortion of lower symmetry was looked for, except any that an order of spins or orbitals brings, so the crystal may be unstable against one.", "The hull is built from a list of measured and predicted phases of these elements, in the same method. Most of those were relaxed by a learned potential and then loosely by DFT, which in a few left the potential's cell as it was.", "The states at the Fermi level are averaged over about 0.1 eV.", "A label such as Zn1 counts that element's sites, in the structure's order.", "The formation energy is relative to fcc Sr (ferromagnetic in r²SCAN, unlike the real metal; the moments lower that metal by about 8 meV per Sr atom), hcp Zn, fcc Al and diamond Ge.", "Our list of phases has no other structure of this formula, so none was compared."], "structure": {"cell": {"a": 4.3, "c": 10.869}, "sites": [["Sr", "2g", 0, 0.5, 0.2444], ["Zn", "1a", 0, 0, 0], ["Zn", "1b", 0.5, 0.5, 0], ["Zn", "2g", 0, 0.5, 0.6367], ["Al", "1c", 0.5, 0.5, 0.5], ["Ge", "1d", 0, 0, 0.5], ["Ge", "2g", 0, 0.5, 0.8667]], "relaxed_in": "r²SCAN", "before_relaxation": {"source": "a calculated one from the Alexandria database", "space_group": "P-4m2", "cell": {"a": 4.345, "c": 10.957}, "sites": [["Sr", "2g", 0, 0.5, 0.245], ["Zn", "1a", 0, 0, 0], ["Zn", "1b", 0.5, 0.5, 0], ["Zn", "2g", 0, 0.5, 0.6355], ["Al", "1c", 0.5, 0.5, 0.5], ["Ge", "1d", 0, 0, 0.5], ["Ge", "2g", 0, 0.5, 0.8664]]}}, "values": {"formation_energy_eV_per_atom": -0.415, "energy_above_hull_meV_per_atom": 23, "cohesive_energy_eV_per_atom": 2.89, "band_gap_eV": 0.0, "states_at_fermi_level_per_eV_per_atom": 0.22, "unenhanced_sommerfeld_coefficient_mJ_per_K2_per_mol_of_atoms": 0.51, "density_g_per_cm3": 5.63, "volume_Å3_per_atom": 20.1, "magnetic_order": "none", "dimensions_of_bonding": 3, "is_polar": false, "nearest_neighbours_Å": {"Zn–Ge": 2.5, "Zn–Al": 2.61, "Sr–Ge": 3.27}, "neighbours": {"Sr": "6 Ge (4 at 3.27 and 2 at 3.51 Å), 8 Zn (4 at 3.30 and 4 at 3.42 Å) and 2 Al at 3.51 Å [1 more Ge at 4.11 Å]", "Zn1 and Zn2": "4 Ge at 2.59 Å, 4 Zn at 3.04 Å and 4 Sr at 3.42 Å", "Zn3": "3 Ge (1 at 2.50 and 2 at 2.61 Å), 2 Al at 2.61 Å and 4 Sr at 3.30 Å", "Al": "4 Zn at 2.61 Å, 4 Ge at 3.04 Å and 4 Sr at 3.51 Å [distorted cuboctahedron]", "Ge1": "4 Zn at 2.61 Å, 4 Al at 3.04 Å and 4 Sr at 3.51 Å [distorted cuboctahedron]", "Ge2": "5 Zn (1 at 2.50 and 4 at 2.59 Å) and 4 Sr at 3.27 Å"}, "lowest_mixture_of_other_formulas": [{"formula": "SrZn2Ge2", "space_group": "I4/mmm", "share_of_atoms": 0.328, "formation_energy_eV_per_atom": -0.42, "structure_is_from": "the Materials Project"}, {"formula": "SrAl2Ge2", "space_group": "P-3m1", "share_of_atoms": 0.25, "formation_energy_eV_per_atom": -0.489, "structure_is_from": "the Materials Project"}, {"formula": "Sr4Zn51", "space_group": "R-3", "share_of_atoms": 0.216, "formation_energy_eV_per_atom": -0.219, "structure_is_from": "the Materials Project"}, {"formula": "SrZnGe", "space_group": "P6_3/mmc", "share_of_atoms": 0.206, "formation_energy_eV_per_atom": -0.63, "structure_is_by_analogy": true}], "energy_above_that_mixture_meV_per_atom": 23}, "notes_on_the_results": {"notes": ["No lower state came from starting with parallel spins."]}, "run_times": {"relaxation_and_ground_state": ["The learned potential PET-MAD, first guess at the structure, which DFT may not use (10 atoms): 17 s on 4 vCPUs (AMD EPYC).", "r²SCAN single point, 5 runs (10 atoms): from 12 s (192 k-points, light settings) to 31 s (432 k-points) on 4 vCPUs (AMD EPYC), summing to 1.8 min.", "r²SCAN relaxation (10 atoms, 196 k-points, 5 steps): 10 s on 16 vCPUs (AMD EPYC).", "r²SCAN single point with band energies (10 atoms, 256 k-points, bands at 121 k-points): 14 s on 16 vCPUs (AMD EPYC).", "Together these used 15 vCPU-minutes."]}}